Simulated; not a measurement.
{"formula": "TaVMoFe", "space_group": "F-43m", "property": "optical response and colour of a metal", "method": {"name": "r²SCAN", "program": "dft", "known_error": "In our tests on 21 metals, its reflectance near 633 nm missed the measured one by 4 percentage points in the median, but by 19 to 28 in copper, TiN and AuAl₂, and in an earlier test by 38 in VN."}, "notes": ["The spectrum is that of independent particles, without local fields or spin–orbit coupling. The free electrons' damping isn't calculated, but taken as 0.1 eV. The transitions between bands are smeared by 0.1 eV, and their lifetimes, which would smooth peaks and dips, are left out.", "A reflectance is a flat surface's at normal incidence, and the colour is that of its mirror reflection in daylight. They and ε are means over polarisations. The film is free-standing and has that mean ε, and the sunlight is AM1.5G. The sphere is far smaller than the wavelength, and a value for a range is a mean over photon energy. The dip is the lowest clear local minimum from 390 to 750 nm, and its place is only rough.", "These are the figures of the magnetic order that is given, and can change much with that order. The plasma energy and colour can be far off if the moments are false.", "The lowest plasmon is taken as the first energy at which ε₁ rises through zero with an ε₂ under 2, or under 5 if that zero is sharp. The strongest peak of energy loss can lie far higher. Over 8 eV ε₁ often grazes zero, so the plasmon can be many eV wide, and another zero could have counted. Its energy hasn't been tested against measurement.", "The remaining notes are on the crystal's structure and ground state.", "r²SCAN puts the magnetic metals Cr, Fe and Co too low in energy beside many of their compounds, so one that has been made can seem unstable, most of all where that element is among its competing phases.", "r²SCAN can give a metal moments that are too large, or that the real one lacks, and can choose the wrong order."], "values": {"unscreened_plasma_energy_of_free_electrons_eV": 4.82, "lowest_plasmon_eV": 10.56, "interband_onset_eV": null, "reflectance_percent": {"450 nm": 58, "550 nm": 57, "633 nm": 60, "650 nm": 61}, "permittivity_at_633_nm": {"ε1": -0.61, "ε2": 30}, "dip_in_reflectance": {"wavelength_nm": 490, "reflectance_percent": 54}, "interband_ε2": {"0.5 eV": 60, "0.75 eV": 57, "1 eV": 57, "1.25 eV": 46, "1.5 eV": 34, "2 eV": 29, "3 eV": 25, "5 eV": 14}, "plasmonic_quality_−ε1/ε2_at_633_nm": 0.02, "colour_CIELAB": {"L*": 80, "a*": 3, "b*": 1, "C*": 3}, "sunlight_absorbed_by_an_opaque_piece_percent": 37, "daylight_through_a_10_nm_film_percent": 16, "absorption_of_a_small_sphere_in_water_um2_per_um3": {"400 to 700 nm": 9.7, "700 to 1350 nm": 3.5}, "mean_interband_ε2_from_800_to_2500_nm": 51}, "structure": {"cell": {"a": 6.161}, "sites": [["Ta", "4a", 0, 0, 0], ["V", "4b", 0.5, 0.5, 0.5], ["Mo", "4c", 0.25, 0.25, 0.25], ["Fe", "4d", 0.75, 0.75, 0.75]], "relaxed_in": "r²SCAN", "starting_structure": "a calculated one from the Alexandria database"}, "ground_state": {"method": "r²SCAN", "program": "dft", "energy_above_hull_meV_per_atom": 131, "magnetic_order": "ferrimagnetic"}, "notes_on_the_results": {"notes": ["The mean ε₁ first rises through zero at 0.74 eV, but with an ε₂ of 63 that is too damped to count as a plasmon. The lowest zero that is sharp, or has little loss, is the plasmon at 10.56 eV.", "The mean ε₂ of the transitions between bands is already over 1 at 0.3 eV, the lowest energy that is looked at, so no onset is given. A clear window, in which it stays under 1 just above the plasmon, is looked for only where the plasmon lies under 5 eV.", "The absorption of a small sphere of it in water has no strong, clear peak between 0.5 and 5 eV, but rises to 36 μm² per μm³ by 5 eV. The sphere's plasmon needs ε₁ near −3.5 and a small ε₂."]}, "run_times": {"this_property": ["r²SCAN single point with independent-particle optics (4 atoms, 15×15×15 k-mesh, 69 bands, k·p interpolation between the k-points, spin-polarised): 1.8 min on 4 vCPUs (Intel Xeon)."]}}